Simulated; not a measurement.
{"material": "Pm-3m CoGa(110) on P6/mmm LaCu₂(10-11)", "family": "joints between two conductors", "design": {"substrate": "LaCu2", "film": "CoGa", "fit": 1}, "method": "One abrupt interface between two stoichiometric slabs in vacuum, at 0 K, with the film strained to the substrate. Indices are on the axes of each space group's standard setting. Each crystal was relaxed beforehand in r²SCAN+rVV10 in VASP. The learned potential PET-MAD ranked its faces and endings, and with D3 chose the arrangement, and but for magnetic metals and some other magnets set the film's thinning and inner displacements and each slab's far face, which DFT holds as they are. r²SCAN+rVV10 in our DFT code (PAW, 480 eV, dipole correction) relaxed up to 6 Å on each side of the interface, and the same atoms of each slab alone, for up to three pairs of endings. The values are those of the pair with the highest work of separation less the cost of its two cuts, which is the potential's less what the bare slabs gain in DFT.", "check_against_measurements": {"summary": "The works were compared with published values for 30 pairs. The 6 pairs of solid elements, whose values rest on estimated surface energies, were 0.27 J/m² off (root mean square), but the 24 of a metal on a carbide, nitride or boride, mostly measured as liquid drops and then raised by 28% (the median by which the solid metals' calculated surface energies exceed their liquids' measured surface tensions), were 1.3 J/m² too high on average, and their differences hardly beat predicting none (1.15 against 1.26 J/m²). The work functions of 41 faces, nearly all of elements, were 0.31 eV off, and 0.11 eV too low on average. Works between other compounds, and the distance, are unchecked. About a fifth of the library was added after this comparison: most of its magnets, ordered alloys and semimetals, every crystal of over 24 atoms, and those with Pr, Nd or a noble gas.", "properties": {"work of separation": {"bar": "missed, with an error in a change of 1.18 J/m², against a bar of 0.45 and 1.44 for predicting no change", "least_change_taken_as_resolved": "1.45 J/m²"}, "contact potential": {"bar": "missed, with an error in a change of 0.41 eV, against a bar of 0.30 and 0.82 for predicting no change", "least_change_taken_as_resolved": "0.45 eV"}}}, "warnings": ["CoGa is taken to have no magnetic order, and so has no spin here, whether or not r²SCAN would give it a moment.", "Nothing tests how far the two crystals would react in time, or whether this interface could be grown. Other faces, endings or oxygen contents can give very different values."], "substrate": {"formula": "LaCu2", "space_group": "P6/mmm", "lattice_lengths_A": [4.283, 4.283, 3.848], "face": "(10-11)", "cells_in_the_ending": 1, "outer_planes_before_relaxing": "Cu, La at 0.4 Å, Cu at 0.9 Å, Cu at 2.7 Å", "on_the_relaxed_bare_face": "each element's outermost atom lies at a depth of 0.0 Å for Cu and 0.2 Å for La", "bare_work_function_eV": 3.17}, "film": {"formula": "CoGa", "space_group": "Pm-3m", "lattice_lengths_A": [2.836, 2.836, 2.836], "face": "(110)", "cells_in_the_ending": 1, "outer_planes_before_relaxing": "CoGa, CoGa at 2.0 Å", "on_the_relaxed_bare_face": "each element's outermost atom lies at a depth of 0.0 Å for Ga and 0.3 Å for Co", "note": "The lattice lengths are the unstrained crystal's, and the bare levels the strained film's.", "bare_work_function_eV": 5.0}, "fit": "4 cells of CoGa(110) on 2 of LaCu₂(10-11), with [001] along [11-2-3], in 45.8 Å² and 78 atoms; the film is strained by +2.6% and −1.9% in the plane and −0.4% along its normal", "values": {"work_of_separation_J_per_m2": 2.72, "shortest_distance_across_A": 2.36, "contact_potential_eV": 1.84}, "standard_errors": {}, "definitions": {"work_of_separation_J_per_m2": "The energy to part the interface into two relaxed slabs, with the film still strained.", "shortest_distance_across_A": "The shortest distance between an atom of the substrate and one of the film.", "contact_potential_eV": "The film's work function less the substrate's, on the bare faces that join."}, "search": ["the learned potential PET-MAD, with D3's dispersion, relaxed 32 placings, and has a work of separation of 2.79 J/m² for this one", "LaCu₂ ends, before relaxing and in one cell of its face, in Cu, La at 0.4 Å, Cu at 0.9 Å, Cu at 2.7 Å", "CoGa ends, before relaxing and in one cell of its face, in CoGa, CoGa at 2.0 Å"], "other_endings": [], "bonding": "shortest distance across 2.36 Å (Co–Cu, the film's atom first); contacts within 1.17 times their covalent radii and 0.7 Å of both atoms' shortest: Co–Cu 8.7 per nm² at 2.36–2.75 Å, Ga–Cu 13.1 per nm² at 2.37–2.86 Å, Co–La 6.6 per nm² at 2.60–3.02 Å, Ga–La 4.4 per nm² at 3.15–3.29 Å", "structure": {"cell_A": [[-2.142, 5.345, 0.0], [-6.425, -5.345, 0.0], [0.0, 0.0, 38.4]], "symbols": "Cu La Cu Cu La Cu Cu La Cu Cu La Cu Cu La Cu Cu La Cu Cu La Cu Cu La Cu Cu La Cu Cu La Cu Co Ga Co Ga Co Ga Co Ga Co Ga Co Ga Co Ga Co Ga Co Ga Co Ga Co Ga Co Ga Co Ga Co Ga Co Ga Co Ga Co Ga Co Ga Co Ga Co Ga Co Ga Co Ga Co Ga Co Ga", "substrate_atoms": 30, "positions_from_the_learned_potential_A": [[-2.15, 2.3, 7.6], [-6.43, -5.21, 7.72], [-6.43, -2.09, 8.22], [-6.42, -0.14, 9.81], [-2.14, 2.94, 10.44], [-6.42, -4.62, 10.74], [-6.42, -2.91, 12.56], [-2.14, 0.2, 13.01], [-2.14, 3.3, 13.45], [-2.11, 5.16, 15.11], [-6.4, -2.45, 15.62], [-2.14, 0.67, 16.01], [-2.17, 2.2, 17.9], [-4.28, -0.05, 18.26], [-6.58, -2.26, 18.69], [-4.29, -3.04, 7.6], [-4.29, 0.13, 7.72], [-4.29, 3.25, 8.22], [-2.14, -0.14, 9.81], [-4.28, -2.41, 10.44], [-4.28, 0.73, 10.74], [-4.28, 2.44, 12.56], [-6.42, 0.2, 13.01], [-4.28, -2.05, 13.45], [-4.3, -0.2, 15.16], [-4.3, 2.86, 15.64], [-6.41, 0.75, 16.13], [-4.28, -3.14, 18.33], [-8.54, -0.0, 18.09], [-4.19, 3.19, 18.65], [-2.24, 0.73, 30.51], [-3.58, -1.28, 30.8], [-4.11, 0.06, 28.6], [-1.7, -0.61, 28.63], [-2.24, 0.72, 26.63], [-3.57, -1.28, 26.65], [-4.11, 0.05, 24.66], [-1.7, -0.61, 24.64], [-2.24, 0.73, 22.67], [-3.56, -1.3, 22.69], [-4.13, 0.09, 20.85], [-1.75, -0.6, 20.63], [-4.92, -3.28, 30.51], [-8.39, 0.06, 30.8], [-6.79, -3.95, 28.6], [-6.52, 0.72, 28.63], [-4.91, -3.28, 26.63], [-8.39, 0.06, 26.65], [-6.79, -3.95, 24.65], [-6.52, 0.72, 24.66], [-4.93, -3.3, 22.7], [-8.4, 0.05, 22.63], [-6.81, -3.94, 20.68], [-6.54, 0.71, 20.55], [-3.31, 3.4, 30.51], [-4.65, 1.39, 30.8], [-5.18, 2.73, 28.6], [-2.77, 2.06, 28.63], [-3.31, 3.4, 26.63], [-4.64, 1.39, 26.65], [-5.18, 2.73, 24.68], [-2.77, 2.06, 24.65], [-3.29, 3.39, 22.66], [-4.67, 1.42, 22.7], [-5.2, 2.69, 20.72], [-2.76, 2.04, 20.47], [-5.99, -0.61, 30.51], [-7.32, -2.62, 30.8], [-7.86, -1.28, 28.6], [-5.45, -1.95, 28.63], [-5.98, -0.61, 26.63], [-7.32, -2.62, 26.65], [-7.86, -1.28, 24.65], [-5.46, -1.95, 24.65], [-5.99, -0.6, 22.7], [-7.33, -2.62, 22.65], [-7.87, -1.31, 20.68], [-5.39, -1.95, 20.7]], "relaxed_positions_A": [[-2.15, 2.3, 7.6], [-6.43, -5.21, 7.72], [-6.43, -2.09, 8.22], [-6.42, -0.14, 9.81], [-2.14, 2.94, 10.44], [-6.42, -4.62, 10.74], [-6.42, -2.91, 12.56], [-2.14, 0.2, 13.01], [-2.14, 3.3, 13.45], [-2.1, 5.12, 15.11], [-6.38, -2.51, 15.64], [-2.13, 0.59, 16.01], [-2.19, 2.17, 17.84], [-4.29, -0.08, 18.3], [-6.63, -2.36, 18.76], [-4.29, -3.04, 7.6], [-4.29, 0.13, 7.72], [-4.29, 3.25, 8.22], [-2.14, -0.14, 9.81], [-4.28, -2.41, 10.44], [-4.28, 0.73, 10.74], [-4.28, 2.44, 12.56], [-6.42, 0.2, 13.01], [-4.28, -2.05, 13.45], [-4.29, -0.24, 15.17], [-4.3, 2.82, 15.67], [-6.4, 0.69, 16.16], [-4.3, -3.19, 18.39], [-8.55, -0.05, 18.14], [-4.2, 3.14, 18.69], [-2.24, 0.72, 30.59], [-3.57, -1.28, 30.88], [-4.11, 0.05, 28.68], [-1.7, -0.62, 28.71], [-2.23, 0.72, 26.71], [-3.57, -1.28, 26.73], [-4.11, 0.05, 24.73], [-1.69, -0.62, 24.71], [-2.23, 0.73, 22.74], [-3.55, -1.31, 22.75], [-4.12, 0.08, 20.89], [-1.74, -0.61, 20.69], [-4.91, -3.29, 30.59], [-8.39, 0.05, 30.88], [-6.79, -3.96, 28.68], [-6.52, 0.72, 28.71], [-4.91, -3.29, 26.71], [-8.39, 0.05, 26.73], [-6.78, -3.96, 24.73], [-6.52, 0.72, 24.73], [-4.92, -3.3, 22.76], [-8.39, 0.05, 22.7], [-6.8, -3.95, 20.76], [-6.53, 0.71, 20.62], [-3.31, 3.39, 30.59], [-4.64, 1.39, 30.88], [-5.18, 2.72, 28.68], [-2.77, 2.06, 28.71], [-3.3, 3.39, 26.71], [-4.64, 1.39, 26.73], [-5.18, 2.73, 24.75], [-2.77, 2.06, 24.72], [-3.29, 3.38, 22.72], [-4.66, 1.41, 22.76], [-5.2, 2.69, 20.78], [-2.74, 2.03, 20.5], [-5.98, -0.62, 30.59], [-7.32, -2.62, 30.88], [-7.86, -1.29, 28.68], [-5.45, -1.95, 28.71], [-5.98, -0.62, 26.71], [-7.32, -2.62, 26.73], [-7.86, -1.28, 24.72], [-5.45, -1.95, 24.72], [-5.99, -0.61, 22.75], [-7.32, -2.62, 22.72], [-7.85, -1.31, 20.76], [-5.39, -1.96, 20.74]], "largest_force_eV_per_A": 0.017}, "run_times": ["structure search with the learned potential PET-MAD and D3 (78 atoms): 117 s on 16 vCPUs (AMD EPYC).", "r²SCAN+rVV10 relaxation of a slab in our DFT code, 3 runs (30 to 78 atoms): 40 to 482 s each on 16 vCPUs (Intel Xeon).", "r²SCAN+rVV10 single point of a slab in our DFT code, 3 runs (30 to 78 atoms): 71 to 458 s each on 16 vCPUs (Intel Xeon)."]}